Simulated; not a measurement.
{"formula": "TiCuAuZn", "space_group": "F-43m", "property": "relaxed structure and formation energy", "method": {"name": "r²SCAN", "program": "our DFT code", "known_error": "On alloys and other crystals with few anions or none in our tests, it missed measured formation enthalpies by 0.05 eV per atom and volumes by 1.5% on average. Its competing phases and elements may have used any of our builds. Put on one zero, their energies agreed within 0.13 meV per atom in nine of ten, but about one magnetic run in fifty ended in another state."}, "notes": ["A learned potential took the relaxation's first steps, and DFT finished it. No distortion of lower symmetry was looked for, except any that an order of spins or orbitals brings, so the crystal may be unstable against one.", "The values with spin–orbit coupling rest on a further run, with no atom moved. All the others leave it out. In our tests on six compounds, our DFT code and VASP differed by 0.01 eV per atom on average in the coupling's effect on the formation energy.", "The hull is built from a list of measured and predicted phases of these elements, in the same method. Most of those were relaxed by a learned potential and then loosely by DFT, which in a few left the potential's cell as it was.", "In our tests the cohesive energies of 22 transition metals missed by 0.4 eV per atom on average, and a compound carries its elements' errors in proportion.", "The states at the Fermi level are averaged over about 0.1 eV.", "The formation energy is relative to ω-Ti (lower in r²SCAN than its usual form), fcc Cu, fcc Au and hcp Zn.", "Our list of phases has no other structure of this formula, so none was compared."], "structure": {"cell": {"a": 6.175}, "sites": [["Ti", "4a", 0, 0, 0], ["Cu", "4c", 0.25, 0.25, 0.25], ["Au", "4d", 0.75, 0.75, 0.75], ["Zn", "4b", 0.5, 0.5, 0.5]], "relaxed_in": "r²SCAN", "before_relaxation": {"source": "a calculated one from the Alexandria database", "space_group": "F-43m", "cell": {"a": 6.246}, "sites": [["Ti", "4a", 0, 0, 0], ["Cu", "4c", 0.25, 0.25, 0.25], ["Au", "4d", 0.75, 0.75, 0.75], ["Zn", "4b", 0.5, 0.5, 0.5]]}}, "values": {"formation_energy_eV_per_atom": -0.279, "energy_above_hull_meV_per_atom": 28, "cohesive_energy_eV_per_atom": 3.65, "band_gap_eV": 0.0, "states_at_fermi_level_per_eV_per_atom": 0.43, "unenhanced_sommerfeld_coefficient_mJ_per_K2_per_mol_of_atoms": 1.02, "density_g_per_cm3": 10.54, "volume_Å3_per_atom": 14.72, "magnetic_order": "none", "formation_energy_with_spin_orbit_eV_per_atom": -0.302, "band_gap_with_spin_orbit_eV": 0.0, "states_at_fermi_level_with_spin_orbit_per_eV_per_atom": 0.45, "dimensions_of_bonding": 3, "is_polar": false, "nearest_neighbours_Å": {"Cu–Zn": 2.67, "Ti–Au": 2.67, "Ti–Cu": 2.67}, "neighbours": {"Ti": "4 Cu at 2.67 Å, 4 Au at 2.67 Å and 6 Zn at 3.09 Å", "Cu": "4 Ti at 2.67 Å, 4 Zn at 2.67 Å and 6 Au at 3.09 Å", "Au": "4 Ti at 2.67 Å, 4 Zn at 2.67 Å and 6 Cu at 3.09 Å", "Zn": "4 Cu at 2.67 Å, 4 Au at 2.67 Å and 6 Ti at 3.09 Å"}, "lowest_mixture_of_other_formulas": [{"formula": "TiAuZn", "space_group": "P6_3/mmc", "share_of_atoms": 0.45, "formation_energy_eV_per_atom": -0.401, "structure_is_by_analogy": true}, {"formula": "Cu3Zn", "space_group": "Pm-3m", "share_of_atoms": 0.2, "formation_energy_eV_per_atom": -0.076, "structure_is_by_analogy": true}, {"formula": "TiCu2Zn", "space_group": "Fm-3m", "share_of_atoms": 0.2, "formation_energy_eV_per_atom": -0.19, "structure_is_from": "the Materials Project"}, {"formula": "TiAu2", "space_group": "Cmcm", "share_of_atoms": 0.15, "formation_energy_eV_per_atom": -0.489, "structure_is_from": "our own calculations"}], "energy_above_that_mixture_meV_per_atom": 28}, "notes_on_the_results": {"notes": ["No lower state came from starting with parallel or opposed spins."]}, "run_times": {"relaxation_and_ground_state": ["The learned potential PET-MAD, first guess at the structure, which DFT may not use (4 atoms): 9 s on 4 vCPUs (AMD EPYC).", "Our DFT code, r²SCAN single point, 7 runs: from 4 s (4 atoms, 8×8×8 k-mesh, light settings) to 15 s (8 atoms, 256 k-points, spin-polarised, light settings) on 4 vCPUs (AMD EPYC), summing to 59 s.", "Our DFT code, r²SCAN relaxation, 2 runs (4 atoms): 7 s (9×9×9 k-mesh, 5 steps) and 19 s (15×15×15 k-mesh, 4 steps) on 4 vCPUs (AMD EPYC).", "Our DFT code, r²SCAN single point with band energies (4 atoms, 9×9×9 k-mesh, bands at 132 k-points): 9 s on 4 vCPUs (AMD EPYC).", "Our DFT code, r²SCAN single point with density of states (4 atoms, 13×13×13 k-mesh): 12 s on 4 vCPUs (AMD EPYC).", "Our DFT code, r²SCAN+SOC single point with density of states (4 atoms, 13×13×13 k-mesh): 12 s on 16 vCPUs (AMD EPYC).", "Together these used 11 vCPU-minutes."]}}